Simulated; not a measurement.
{"formula": "NaYIn4S8", "space_group": "R3m", "property": "spin–orbit splittings at the band edges", "method": {"name": "r²SCAN with spin–orbit coupling", "program": "dft", "known_error": "In our tests on 11 semiconductors with no atom heavier than tellurium, r²SCAN's split-off energies were typically 5% under the measured ones (in Carrier and Wei, arXiv:cond-mat/0403409), while its gaps are usually too narrow, and its spin splittings have had only one test against measurement (Sakano et al., arXiv:1205.3005)."}, "notes": ["The bands, and so the gap, were made self-consistent with spin–orbit coupling, with no atom moved.", "Coordinates of k are in the reciprocal axes of the conventional cell."], "values": {"r²SCAN_gap_without_the_coupling_eV": 1.04, "r²SCAN_gap_with_the_coupling_eV": 1.02, "valence_top_at": "near k = (0.02, 0.02, 0)", "conduction_bottom_at": "Γ", "valence_spin_splitting_meV": 6, "valence_spin_splitting_coefficient_α_eV_Å": 0.12, "conduction_spin_splitting_meV": 0, "conduction_spin_splitting_coefficient_α_eV_Å": "under 0.05"}, "structure": {"cell": {"a": 7.791, "c": 19.314}, "sites": [["Na", "3a", 0, 0, 0], ["Y", "3a", 0, 0, 0.3657], ["In", "3a", 0, 0, 0.7489], ["In", "9b", 0.1584, 0.8416, 0.2082], ["S", "3a", 0, 0, 0.1339], ["S", "3a", 0, 0, 0.6134], ["S", "9b", 0.1575, 0.8425, 0.4599], ["S", "9b", 0.1759, 0.8241, 0.9485]], "relaxed_in": "r²SCAN", "starting_structure": "a calculated one from the Alexandria database"}, "ground_state": {"method": "r²SCAN", "program": "dft", "energy_above_hull_meV_per_atom": 51, "magnetic_order": "none"}, "notes_on_the_results": {"notes": ["Without the coupling, neither edge is a threefold level that lies clear of the other bands, so no split-off energy is given.", "Spins at the valence edge: the band's two branches lie 6.1 meV apart. The edge lies 0.034 Å⁻¹ from Γ, where time reversal makes them meet, and 1.6 meV higher than the band there. Near Γ they part by 2αk, with a linear coefficient α of 0.12 eV Å across [0 0 1] and next to nothing along it. The spins circle round the point at right angles to k, in Rashba's pattern. Their component along any one axis makes up at most 50% of their squared length, with each direction of k weighted by its splitting squared. Rashba's pattern makes up 100% of the spins' squared length, with the same weights.", "Spins at the conduction edge: the band's two branches lie within 1 meV of each other. Near Γ they have no splitting that is linear in k, or one with a coefficient under 0.05 eV Å. The fit gives about 0.047, which is too small to be resolved here.", "The remaining notes are on the crystal's structure and ground state.", "At its size, the gap in r²SCAN is typically 20 to 40% too narrow, by our tests, and can be under half the real one."]}, "run_times": {"this_property": ["r²SCAN+SOC single point with band energies (14 atoms, 3×3×3 k-mesh, with a search for the band edges over many further k-points): 52 s on 16 vCPUs (Intel Xeon)."]}}